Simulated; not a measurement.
{"formula": "Y3InO", "space_group": "P6_3/mmc", "property": "electric field gradients and quadrupole couplings", "method": {"name": "r²SCAN", "program": "dft", "known_error": "In our tests on 74 crystals, none a known magnet or with a U, 83 quadrupole couplings lay typically 10% from the measured ones, but small ones can be far off, and in four salts with nearly degenerate d orbitals Fe's Mössbauer splittings were mostly 1.6 to 3 times too large."}, "notes": ["Spin–orbit coupling is left out, which can move the gradients at and beside In. In our tests it moved some heavy elements' by next to nothing, and Bi's in Bi₂Se₃ by over half.", "The gradients are those of the magnetic state, whose order, uneven filling of the orbitals or slight distortion can give a site a gradient or an asymmetry that the structure's symmetry forbids.", "The remaining notes are on the crystal's structure and ground state.", "r²SCAN can give a metal moments that are too large, or that the real one lacks, and can choose the wrong order."], "caution": "Some of these results are doubtful; see the notes after them.", "values": {"sites": null}, "structure": {"cell": {"a": 6.789, "c": 5.614}, "sites": [["Y", "6h", 0.8338, 0.6676, 0.25], ["In", "2c", "1/3", "2/3", 0.25], ["O", "2a", 0, 0, 0]], "relaxed_in": "r²SCAN", "starting_structure": "a calculated one from the Alexandria database"}, "ground_state": {"method": "r²SCAN", "program": "dft", "energy_above_hull_meV_per_atom": 26, "magnetic_order": "ferromagnetic", "kind_of_order_is_decided_in_this_method": false}, "notes_on_the_results": {"notes": ["The gradients are for atoms at rest. Vzz is the tensor's principal value of largest size, in 10²¹ V/m², and η its asymmetry. C_Q is the size of eQVzz/h, for ¹¹⁵In, which has spin 9/2 and Q = +772 mb (Stone, IAEA, INDC(NDS)-0833, 2021). None is given as a value, since a gradient at In didn't settle.", "The gradient at In didn't settle, since its Vzz of about −0.02 changes by 0.04 on a coarser mesh of k-points.", "Vzz at other sites: Y −4.27, O −2.11.", "At another element's site that isn't called unsure, a coarser mesh of k-points may change the gradient by up to a quarter, or by 0.04 × 10²¹ V/m² where it is small.", "The remaining notes are on the crystal's structure and ground state.", "Another structure of this formula, one built by analogy with a form of Pr₃InO, in space group Pm-3m, lies 11 meV per atom below the crystal."]}, "run_times": {"this_property": ["r²SCAN single point with electric field gradients, 2 runs (10 atoms, spin-polarised): 44 s (1,200 k-points) and 49 s (2,160 k-points) on 16 vCPUs (AMD EPYC)."]}}